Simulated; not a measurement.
{"formula": "LaRh2GaAs", "space_group": "P4/nmm", "property": "electric field gradients and quadrupole couplings", "method": {"name": "r²SCAN", "program": "dft", "known_error": "In our tests on 74 crystals, 83 quadrupole couplings of various elements lay typically 10% from the measured ones, and within 25% four times in five, though small ones can be far off."}, "notes": ["The gradients are for atoms at rest. Vzz is the tensor's principal value of largest size. A coupling is the size of eQVzz/h, for the isotope's tabulated quadrupole moment Q (Stone, IAEA, INDC(NDS)-0833, 2021). A site's number counts its element's sites in the structure's order."], "caution": "Some of these results are doubtful; see the notes after them.", "structure": {"origin_choice": 2, "cell": {"a": 4.201, "c": 10.493}, "sites": [["La", "2c", 0.25, 0.25, 0.2514], ["Rh", "2a", 0.75, 0.25, 0], ["Rh", "2c", 0.25, 0.25, 0.6352], ["Ga", "2b", 0.75, 0.25, 0.5], ["As", "2c", 0.25, 0.25, 0.8677]], "relaxed_in": "r²SCAN", "starting_structure": "a calculated one from the Open Quantum Materials Database"}, "values": {"sites": {"La": {"Vzz_1e21_V_per_m2": 3.07, "asymmetry": 0.0, "isotope": "139La", "quadrupole_coupling_size_MHz": 15.3, "highest_NQR_line_MHz": 3.27}, "Rh1": {"Vzz_1e21_V_per_m2": -1.92, "asymmetry": 0.0}, "Rh2": {"Vzz_1e21_V_per_m2": -1.97, "asymmetry": 0.0}, "Ga": {"Vzz_1e21_V_per_m2": -2.16, "asymmetry": 0.0, "isotope": "69Ga", "quadrupole_coupling_size_MHz": 8.95, "highest_NQR_line_MHz": 4.48}, "As": {"Vzz_1e21_V_per_m2": -3.05, "asymmetry": 0.0, "Vzz_axis": "along c (towards a neighbouring Rh)", "isotope": "75As", "quadrupole_coupling_size_MHz": 22.9, "highest_NQR_line_MHz": 11.5}}}, "ground_state": {"method": "r²SCAN", "program": "dft", "energy_above_hull_meV_per_atom": 75, "magnetic_order": "none"}, "notes_on_the_results": {"notes": ["By Löwdin's projections, As's p orbital along the axis of Vzz holds 1.19 electrons, and the two across it 1.18 each on average. These counts move charge from anions to cations, so they compare only between sites with like neighbours, and to about 0.03 electron. In our tests an imbalance of under 0.2 electron followed the gradient poorly.", "At La, Rh1, Rh2 and Ga, a coarser mesh of k-points may change the gradient by up to a quarter, or by 0.04 × 10²¹ V/m² where it is small."]}, "run_times": {"this_property": ["r²SCAN single point with electric field gradients (10 atoms, 2,250 k-points): 24 s on 16 vCPUs (AMD EPYC).", "r²SCAN single point with electric field gradients (10 atoms, 968 k-points): 34 s on 4 vCPUs (AMD EPYC).", "r²SCAN single point (10 atoms, 486 k-points): 32 s on 4 vCPUs (AMD EPYC).", "Together these used 11 vCPU-minutes."]}}